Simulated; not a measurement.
{"formula": "SrMgSbBr", "space_group": "R-3m", "property": "relaxed structure and formation energy", "method": {"name": "r²SCAN+rVV10", "program": "dft", "known_error": "On layered crystals in our tests, it missed measured formation enthalpies by 0.08 eV per atom and volumes by 1.9% on average. Its competing phases and elements may have used any of our builds. Put on one zero, their energies agreed within 0.13 meV per atom in nine of ten, but about one magnetic run in fifty ended in another state."}, "notes": ["The values with spin–orbit coupling rest on a further run, with no atom moved. All the others leave it out.", "The hull is built from a list of measured and predicted phases of these elements, in the same method. Most of those were relaxed by a learned potential and then loosely by DFT, which in a few left the potential's cell as it was.", "Our list of phases has no other structure of this formula, so none was compared.", "The gap in r²SCAN+rVV10 is typically 20 to 30% too narrow, by our tests.", "With spin–orbit coupling a gap in r²SCAN+rVV10 is usually too narrow, so it needn't be nearer the real one than the gap without."], "structure": {"cell": {"a": 4.716, "c": 39.53}, "sites": [["Sr", "6c", 0, 0, 0.0995], ["Mg", "6c", 0, 0, 0.3081], ["Sb", "6c", 0, 0, 0.3813], ["Br", "6c", 0, 0, 0.1987]], "relaxed_in": "r²SCAN+rVV10", "before_relaxation": {"source": "a calculated one from the Alexandria database", "space_group": "R-3m", "cell": {"a": 4.73, "c": 42.604}, "sites": [["Sr", "6c", 0, 0, 0.0935], ["Mg", "6c", 0, 0, 0.3099], ["Sb", "6c", 0, 0, 0.3786], ["Br", "6c", 0, 0, 0.2054]]}}, "values": {"formation_energy_eV_per_atom": -1.469, "energy_above_hull_meV_per_atom": 23, "cohesive_energy_eV_per_atom": 3.48, "band_gap_eV": 1.83, "gap_is_direct": false, "least_direct_gap_eV": 2.38, "density_g_per_cm3": 4.1, "volume_Å3_per_atom": 31.73, "magnetic_order": "none", "formation_energy_with_spin_orbit_eV_per_atom": -1.467, "band_gap_with_spin_orbit_eV": 1.64, "least_direct_gap_with_spin_orbit_eV": 2.19, "dimensions_of_bonding": 2, "is_polar": false, "nearest_neighbours_Å": {"Mg–Sb": 2.87, "Sr–Br": 3.06}, "neighbours": {"Sr": "3 Br at 3.06 Å and 3 Sb at 3.40 Å [1 more Br at 3.92 Å]", "Mg": "4 Sb (3 at 2.87 and 1 at 2.90 Å) and 3 Mg at 3.38 Å", "Sb": "4 Mg (3 at 2.87 and 1 at 2.90 Å) and 3 Sr at 3.40 Å", "Br": "3 Sr at 3.06 Å [BrSr₃ trigonal pyramid]"}, "lowest_mixture_of_other_formulas": [{"formula": "SrMg2Sb2", "space_group": "P-3m1", "share_of_atoms": 0.625, "formation_energy_eV_per_atom": -0.931, "structure_is_from": "the Materials Project"}, {"formula": "SrBr2", "space_group": "P4/n", "share_of_atoms": 0.375, "formation_energy_eV_per_atom": -2.424, "structure_is_from": "the Materials Project"}], "energy_above_that_mixture_meV_per_atom": 23}, "notes_on_the_results": {"notes": ["DFT reaches this structure both by itself and after a learned potential has taken the relaxation's first steps. No distortion of lower symmetry was looked for, except any that an order of spins or orbitals brings, so the crystal may be unstable against one.", "Through its 3 Br, Sr shares corners with 6 Sr (Sr–Br–Sr 101°). That count leaves out Mg and Sb.", "The strongest bonds, judged by their lengths, form layers, and the shortest contact between those is Br–Br at 3.72 Å.", "The formation energy is relative to fcc Sr (ferromagnetic in r²SCAN+rVV10, unlike the real metal; the moments lower that metal by about 8 meV per Sr atom), hcp Mg, rhombohedral Sb and solid Br₂.", "No moments survive from a start with parallel spins.", "The band gap is indirect, from Γ to the zone-boundary point k = (0, 0.5, 1). The least direct gap lies at Γ. Here k is in the reciprocal axes of the conventional cell."]}, "run_times": {"relaxation_and_ground_state": ["The learned potential PET-MAD, first guess at the structure, which DFT may not use (8 atoms): 12 s on 4 vCPUs (AMD EPYC).", "r²SCAN+rVV10 single point, 3 runs (8 atoms, 49 k-points): from 7 s to 21 s (spin-polarised) on 4 vCPUs (Intel Xeon), summing to 37 s.", "r²SCAN+rVV10 relaxation, 3 runs (8 atoms): from 10 s (25 k-points, 6 steps) to 23 s (49 k-points, 4 steps) on 4 vCPUs (Intel Xeon), summing to 53 s.", "r²SCAN+rVV10 relaxation (8 atoms, 169 k-points, 3 steps): 7 s on 16 vCPUs (Intel Xeon).", "r²SCAN+rVV10 single point with band energies, 2 runs (8 atoms, 49 k-points): 7 s (bands at 19 k-points) and 12 s (bands at 49 k-points) on 4 vCPUs (Intel Xeon).", "r²SCAN+rVV10+SOC single point with band energies, 2 runs (8 atoms, 49 k-points): 6 s (with a search for the band edges over many further k-points) and 8 s (bands at 8 k-points) on 16 vCPUs (Intel Xeon).", "Together these used 14 vCPU-minutes."]}}